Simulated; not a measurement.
{"property": "formation energy and charge levels of a defect in a 2D semiconductor or insulator", "host": "monolayer phosphorene (black phosphorus)", "formula": "P", "defect": "the atoms of CF on a site of P", "symbol": "CF_P", "series": ["Groups on a site of P, in monolayer phosphorene, with what is put in changing", "Monolayers with CF on the site of an atom, with the host changing"], "method": "Plane-wave PAW DFT in our DFT code, on a free-standing monolayer that repeats only in its plane, with no symmetry and no vibrations. r²SCAN+rVV10 made 95 rough relaxations in a cell of 48 sites at one k-point, from different sites, remade bonds, random moves and net spins, and from the lowest neutral shapes among 120 relaxations in a learned potential. The search had no starts from the learned potential PET-MAD. In 3,051 other cases its starts gave a neutral form over 0.1 eV (4% of a typical gap) below the other first starts' in 1.0%, and such a form of another defect in 2.4%. That test covered only neutral states. r²SCAN+rVV10 relaxed the lowest few at each charge in the main cell of 144 sites at Γ, and HSE06, which has no dispersion here, relaxed the lowest few of those, and each charge's shape at the next. r²SCAN+rVV10 also tried HSE06's lowest. rev-vdW-DF2 relaxed only r²SCAN+rVV10's lowest, or failing that HSE06's. Each of these three functionals has its own lattice, which is held. Forces were brought under 0.025 eV/Å. The charges from −2 to +2 were tried. The screened hybrid is a single point on HSE06's structure. It is r²SCAN with a share of exact exchange that follows the sheet's calculated screening, from 7% at short range to 100% at long range. Spin–orbit coupling is only in the values that name it, which are single points with any moment along the normal. Each listed charge's lowest state in the main cell was tested by our DFT code's search for lower electronic states. A charged cell is corrected to a lone defect by our own form of the dielectric-slab correction (after Komsa and others, Phys. Rev. X 4, 031044), with r²SCAN+rVV10's static polarisabilities and the far atoms' potentials.", "lab_check_and_known_error": "This kind missed its lab check for levels, sites and ionisation energies, and passed it for the type of doping. The levels were measured by tunnelling in Mo and W dichalcogenides on substrates, while these sheets are free, and are themselves uncertain by 0.1 to 0.35 eV. With spin–orbit shifts added, HSE06's one-electron levels missed 21 measured depths by 0.30 eV on average (14% of the gap, against a mark of 10%), mostly by being shallower, and ordered 87% of clearly different pairs rightly. Its charge transition levels missed 12 by 0.29 eV (15%), the screened hybrid's by 0.27 (14%), and both ordered only 55% rightly. HSE06 had the measured type of doping in 24 of 26 cases, and the site, shape or spin in 10 of 14, some of them measured on thicker crystals, and two hosts' ionisation energies missed by 3% on average. Before doubtful measurements were set aside those were 25 of 29, 10 of 15 and, for three hosts, 6%. No formation energy was checked against a measurement. In r²SCAN+rVV10, and mostly in Mo and W dichalcogenides, a cell about twice as large moved formation energies and levels by 0.02 eV on average (under 1% of the mean energy or gap), though a shallow carrier's can move by 0.2. In that functional VASP repeated 49 formation energies to 0.02 eV on average (0.7% of their mean size), and 99 levels to under 0.01 eV (0.3% of the gap). In 59 cases from across this kind, a search with three times the starts found an HSE06 state that was over 0.1 eV lower (4% of a typical gap) at 10 of 195 charges, by up to 0.85 eV, though at none in a Mo or W dichalcogenide.", "definitions": "A defect counts as named while its guests stay near their sites and no other atom leaves its own by most of a bond. Other defects of the same atoms, such as swaps, weren't searched in full. Charge transition levels are thermodynamic, between the lowest shapes and spins found at each charge, and include the weakly screened energy of charging a sheet in vacuum. Of the band gaps, only the screened hybrid's and G₀W₀'s have that energy too, so a level just beyond another method's edge (a negative depth) can be inside a free sheet's gap. The screened hybrid's depths can be a few tenths of an eV too large, as its gap is mostly wider than G₀W₀'s and lacks spin–orbit coupling. A substrate or a dielectric would narrow the gap, and make donors and acceptors shallower. A carrier spreads over the cell if its mean weight on the outer half of the atoms is over 60% of that on all. A charge that is only such a carrier isn't counted, and a method that doesn't hold a charge has no value for its levels. A defect that is positive at mid-gap acts as a donor, and one that is negative as an acceptor, while a neutral one may still be a deep trap. There two charges are given where a level lies within 0.1 eV, and a neutral defect's spread carrier counts as given up. The screening length is 2π times the in-plane polarisability. One-electron levels are Kohn–Sham eigenvalues above that method's valence band, aligned by the far atoms with no charge correction. They're among the ten bands on either side of the last filled one, less those that spread over the cell. Without spin or spin–orbit coupling each holds two electrons. HSE06's solid reservoirs have r²SCAN+rVV10's cells, which are scaled to its own minimum unless they hold layers, chains or molecules. In a limit that is rich in one of the host's elements, the monolayer sets the other's, and no further compound is considered. A method in which the monolayer is unstable against its elements has no such limits. Heights count from the bent sheet, and nearest atoms are in Å from the defect's middle, with z along the normal. Moments are Hirshfeld's. A small v is a vacancy.", "notes": ["CF_P(+1) is counted, in r²SCAN+rVV10 and the runs that start from it, with another shape. There: One C lies 0.54 Å inwards and 0.31 Å sideways from a site of P, with 3 P at 1.79 (×2) and 1.80 Å. One F lies 1.08 Å beyond the sheet's outer plane of atoms, in line with a site of P on the sheet's far side along the normal, with 1 P at 1.58 Å. Around a taken site of P, P–P has closed from 3.29 to 2.80 Å.", "In HSE06 the level to the charge +2 lies well inside the valence band, and isn't listed.", "At the charge -2, r²SCAN+rVV10 didn't hold a further electron at the defect.", "In the screened hybrid the charge +1 is stable over less than 0.15 eV, which is within the method's error."], "host_values": {"lattice_constants_Å": {"HSE06": [3.284, 4.583], "r²SCAN+rVV10": [3.288, 4.587], "rev-vdW-DF2": [3.309, 4.541]}, "bonds_in_HSE06_Å": {"P–P": [2.2, 2.23]}, "band_gap_eV": {"HSE06": 1.6, "screened hybrid": 2.15, "r²SCAN+rVV10": 1.03, "rev-vdW-DF2": 0.78, "r²SCAN+rVV10 with spin–orbit coupling": 1.03, "G₀W₀ from r²SCAN, on HSE06's structure": 2.18}, "valence_band_from_the_vacuum_eV": {"HSE06": -5.46, "screened hybrid": -5.76, "r²SCAN+rVV10": -5.2, "rev-vdW-DF2": -5.16, "r²SCAN+rVV10 with spin–orbit coupling": -5.2}, "static_screening_length_in_r²SCAN+rVV10_Å": 32.4}, "formation_energy_when_neutral_eV": {"from graphite, F₂ gas and black P": {"HSE06": -1.1, "r²SCAN+rVV10": -1.33, "rev-vdW-DF2": -1.12}, "with P from the monolayer itself": {"HSE06": -1.09, "r²SCAN+rVV10": -1.23, "rev-vdW-DF2": -1.02}}, "charge_with_the_Fermi_level_at_mid_gap": {"HSE06": "0", "screened hybrid": "0", "r²SCAN+rVV10": "0", "rev-vdW-DF2": "0"}, "charges_stable_within_the_gap": {"HSE06": [0], "screened hybrid": [1, 0]}, "charge_transition_levels": [{"transition": "(+1/0)", "caution": "Some of these results are doubtful; see the notes after them.", "from_the_vacuum_eV": {"HSE06": -5.73, "screened hybrid": -5.68, "r²SCAN+rVV10": -5.92, "rev-vdW-DF2": -5.82, "r²SCAN+rVV10 with spin–orbit coupling": -5.92}, "above_the_valence_band_eV": {"HSE06": -0.27, "screened hybrid": 0.07, "r²SCAN+rVV10": -0.72, "rev-vdW-DF2": -0.66, "r²SCAN+rVV10 with spin–orbit coupling": -0.72}, "below_the_conduction_band_eV": {"HSE06": 1.86, "screened hybrid": 2.08, "r²SCAN+rVV10": 1.76, "rev-vdW-DF2": 1.45, "r²SCAN+rVV10 with spin–orbit coupling": 1.76}, "notes_on_the_results": {"caution": ["At the charge +1, r²SCAN+rVV10 has another shape or spin than HSE06, and rev-vdW-DF2 starts from that. At the charge +1 the carrier is lower when spread over the cell in r²SCAN+rVV10, where a higher state that holds it is counted."]}}, {"transition": "(0/-1)", "from_the_vacuum_eV": {"HSE06": -3.47, "screened hybrid": -3.56}, "above_the_valence_band_eV": {"HSE06": 1.98, "screened hybrid": 2.2}, "below_the_conduction_band_eV": {"HSE06": -0.39, "screened hybrid": -0.05}}], "agreement_of_the_methods": "HSE06, r²SCAN+rVV10 and rev-vdW-DF2 agree on the sign of the formation energy from the elements, and span 0.23 eV, or 17% of the largest. HSE06, screened hybrid, r²SCAN+rVV10 and rev-vdW-DF2 agree on its charge at mid-gap. From the vacuum, the 4 functionals' (+1/0) levels span 0.24 eV, or 15% of HSE06's gap. From the vacuum, the 2 functionals' (0/-1) levels span 0.09 eV, or 6% of HSE06's gap.", "states": [{"charge": 1, "method": "HSE06", "net_spin_μB": 1, "structure": "One C lies 0.57 Å inwards and 0.25 Å sideways from a site of P, with 3 P at 1.73, 1.80 and 1.82 Å. One F lies 1.02 Å beyond the sheet's outer plane of atoms, leaning from its nearest atom, with 1 P at 1.56 Å. Around a taken site of P, P–P has closed from 3.50 to 2.98 Å. The sheet bends by 0.2 Å across the cell.", "largest_moments_μB": ["C 0.09", "P 0.06", "P 0.06"], "Bader_charges_e": ["C -2.06", "F -0.83"], "one_electron_levels_in_the_gap_eV": {"HSE06": ["0.13: down, empty, 92% on P, 8% on C"], "r²SCAN+rVV10 with spin–orbit coupling": ["0.11: empty", "0.97 (×2): empty"]}, "charge_correction_eV": 0.55, "nearest_atoms": ["C -0.68 -0.82 0.30", "F 0.68 0.82 1.91", "P 0.79 0.04 0.56", "P -2.10 0.20 0.77", "P -0.68 -1.87 -1.19", "P 2.59 -1.20 0.87", "P -2.32 1.29 -1.20", "P 1.00 1.36 -1.19", "P -0.68 3.53 1.01", "P -3.86 -1.14 0.84", "P -2.28 -3.37 -1.18", "P 0.92 -3.38 -1.18"], "next_states_found": [{"higher_by_eV": {"HSE06": 0.36}, "net_spin_μB": 1, "structure": "One C lies 0.57 Å inwards and 0.35 Å sideways from a site of P, with 3 P at 1.79 (×2) and 1.80 Å. One F lies 1.08 Å beyond the sheet's outer plane of atoms, in line with a site of P on the sheet's far side along the normal, with 1 P at 1.57 Å. Around a taken site of P, P–P has closed from 3.28 to 2.81 Å. The sheet bends by 0.3 Å across the cell."}]}, {"charge": 0, "method": "HSE06", "net_spin_μB": 0, "structure": "One C lies 0.56 Å inwards and 0.26 Å sideways from a site of P, with 3 P at 1.71, 1.81 and 1.83 Å. One F lies 1.04 Å beyond the sheet's outer plane of atoms, leaning from its nearest atom, with 1 P at 1.56 Å. Around a taken site of P, P–P has closed from 3.28 to 2.88 Å and P–P has closed from 3.50 to 2.98 Å. The sheet bends by 0.2 Å across the cell.", "Bader_charges_e": ["C -2.09", "F -0.84"], "one_electron_levels_in_the_gap_eV": {"HSE06": [], "r²SCAN+rVV10 with spin–orbit coupling": []}, "nearest_atoms": ["C -0.69 -0.82 0.26", "F 0.69 0.82 1.88", "P 0.77 0.04 0.53", "P -2.11 0.23 0.68", "P -0.70 -1.86 -1.24", "P 2.59 -1.19 0.83", "P -2.33 1.27 -1.29", "P 0.99 1.35 -1.22", "P -0.69 3.51 0.94", "P -3.86 -1.13 0.81", "P -2.28 -3.39 -1.16", "P 0.90 -3.39 -1.19"], "next_states_found": [{"higher_by_eV": {"HSE06": 0.53}, "net_spin_μB": 0, "structure": "One C lies 0.55 Å inwards and 0.30 Å sideways from a site of P, with 3 P at 1.76 and 1.79 (×2) Å. One F lies 1.09 Å beyond the sheet's outer plane of atoms, in line with a site of P on the sheet's far side along the normal, with 1 P at 1.57 Å. Around a taken site of P, P–P has closed from 3.28 to 2.74 Å."}]}, {"charge": -1, "method": "HSE06", "net_spin_μB": 1, "structure": "One C lies 0.58 Å inwards and 0.26 Å sideways from a site of P, with 3 P at 1.72 and 1.81 (×2) Å. One F lies 0.85 Å beyond the sheet's outer plane of atoms, leaning from its nearest atom, with 1 P at 1.59 Å. Around a taken site of P, P–P has closed from 3.50 to 2.86 Å. The sheet bends by 0.2 Å across the cell.", "largest_moments_μB": ["P 0.18", "P 0.11", "P 0.06", "P 0.05"], "Bader_charges_e": ["C -2.12", "F -0.85"], "one_electron_levels_in_the_gap_eV": {"HSE06": ["0.24: up, filled, 85% on P, 15% on C", "1.40: up, filled, 95% on P", "0.26: down, filled, 84% on P, 16% on C"]}, "charge_correction_eV": 0.6, "nearest_atoms": ["C -0.73 -0.85 0.25", "F 0.73 0.85 1.69", "P 0.79 -0.05 0.37", "P -2.11 0.20 0.70", "P -0.69 -1.89 -1.23", "P 2.61 -1.23 0.94", "P 0.96 1.33 -1.32", "P -2.33 1.26 -1.27", "P -0.70 3.49 0.93", "P -3.86 -1.14 0.79", "P 2.59 3.48 0.96", "P 0.92 -3.40 -1.12", "P -2.29 -3.44 -1.16"]}], "lowest_neutral_shapes_of_the_search": [{"method": "r²SCAN+rVV10, roughly, in the small cell", "above_the_lowest_eV": 0.0, "net_spin_μB": 0, "structure": "One C lies 0.57 Å inwards and 0.27 Å sideways from a site of P, with 3 P at 1.72, 1.81 and 1.83 Å. One F lies 1.03 Å beyond the sheet's outer plane of atoms, leaning from its nearest atom, with 1 P at 1.57 Å. Around a taken site of P, P–P has closed from 3.29 to 2.89 Å and P–P has closed from 3.51 to 2.98 Å."}, {"method": "r²SCAN+rVV10, roughly, in the small cell", "above_the_lowest_eV": 0.37, "net_spin_μB": 0, "structure": "One C lies 0.34 Å inwards and 0.27 Å sideways from a site of P, with 1 F at 1.40 Å and 3 P at 1.89 and 1.94 (×2) Å. One F lies 0.78 Å outwards and 0.54 Å sideways from a site of P, with 1 C at 1.40 Å."}, {"method": "r²SCAN+rVV10, roughly, in the small cell", "above_the_lowest_eV": 0.54, "net_spin_μB": 0, "structure": "One C lies 0.53 Å inwards and 0.32 Å sideways from a site of P, with 3 P at 1.77, 1.79 and 1.81 Å. One F lies 1.12 Å beyond the sheet's outer plane of atoms, in line with a site of P on the sheet's far side along the normal, with 1 P at 1.58 Å. Around a taken site of P, P–P has closed from 3.29 to 2.77 Å."}, {"method": "r²SCAN+rVV10, roughly, in the small cell", "above_the_lowest_eV": 0.63, "net_spin_μB": 0, "structure": "One C lies 0.51 Å inwards and 0.35 Å sideways from a site of P, with 3 P at 1.79 Å. One F lies 1.15 Å beyond the sheet's outer plane of atoms, in line with a site of P on the sheet's far side along the normal, with 1 P at 1.58 Å. Around a taken site of P, P–P has closed from 3.29 to 2.86 Å."}], "run_times": ["r²SCAN+rVV10 single point in our DFT code (48 atoms): 12 s on 4 vCPUs (AMD EPYC).", "r²SCAN+rVV10 rough relaxations of the search, up to eight in turn, in our DFT code, 16 runs (49 atoms): 131 to 932 s each on 4 vCPUs (AMD EPYC 9755).", "relaxations with a learned potential, and not DFT (49 atoms): 11 s on one shared H100.", "r²SCAN+rVV10 single point in our DFT code, 4 runs (144 to 145 atoms): 41 to 214 s each on 16 vCPUs (AMD EPYC, AMD EPYC 9755).", "r²SCAN+rVV10 relaxation in our DFT code, 8 runs (145 atoms): 207 to 726 s each on 16 vCPUs (AMD EPYC 9755).", "HSE06 single point in our DFT code (144 atoms): 12 s on one H200.", "HSE06 relaxation in our DFT code, 8 runs (145 atoms): 16 to 47 s each on one H100.", "HSE06 search for a lower electronic state in our DFT code, 4 runs (145 atoms): 39 to 87 s each on one H100.", "screened hybrid single point in our DFT code (144 atoms): 36 s on one H200.", "screened hybrid single point with a search for a lower electronic state in our DFT code, 4 runs (145 atoms): 51 to 132 s each on one H100.", "rev-vdW-DF2 single point in our DFT code (144 atoms): 42 s on 16 vCPUs (AMD EPYC).", "rev-vdW-DF2 relaxation with a search for a lower electronic state in our DFT code, 4 runs (145 atoms): 258 to 635 s each on 16 vCPUs (AMD EPYC 9755).", "r²SCAN+rVV10 search for a lower electronic state in our DFT code, 2 runs (145 atoms): 317 to 531 s each on 16 vCPUs (AMD EPYC 9755).", "r²SCAN+rVV10 spin–orbit single point in our DFT code (144 atoms): 17 s on one H200.", "r²SCAN+rVV10 spin–orbit single point with a search for a lower electronic state in our DFT code, 2 runs (145 atoms): 14 to 35 s each on one H100."]}